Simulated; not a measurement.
{"formula": "AcBeBrF4", "space_group": "C2/m", "property": "refractive index and optical absorption", "method": {"name": "r²SCAN by independent particles, moved to HSE06's gap, without excitons, local fields, phonons or spin–orbit coupling", "program": "dft", "known_error": "In our tests on 54 crystals with direct gaps over 1.2 eV, it missed the refractive index measured below the gap by 3% on average, while Abbe numbers were about a quarter too high, and absorption near the edge was often only half the measured."}, "notes": ["The onsets rest on HSE06's gap, which is too narrow in such halides, and leave out excitons, which lower a real edge and so take back part of that error. In our tests on five, that gap lay from 1.5 eV under the measured edge of absorption to 0.3 above it.", "The remaining notes are on the crystal's structure and ground state.", "The gap of a halide in r²SCAN is typically 25 to 35% too narrow, by our tests."], "structure": {"cell": {"a": 10.466, "b": 7.269, "c": 6.909, "beta": 102.79}, "sites": [["Be", "4i", 0.1293, 0, 0.2507], ["Ac", "4i", 0.2567, 0, 0.8348], ["Br", "4i", 0.4622, 0, 0.2435], ["F", "4i", 0.0184, 0, 0.7724], ["F", "4i", 0.1998, 0, 0.4701], ["F", "8j", 0.1749, 0.1684, 0.1333]], "relaxed_in": "r²SCAN", "starting_structure": "a calculated one from the Alexandria database"}, "values": {"refractive_index_at_long_wavelengths": 1.61, "electronic_permittivity": 2.6, "refractive_index_at_589_nm": 1.63, "refractive_index_at_589_nm_by_polarisation": {"along b": 1.58, "at 14° from c": 1.63, "at 27° from a": 1.68}, "birefringence_at_long_wavelengths": 0.086, "birefringence_at_589_nm": 0.093, "abbe_number": 49, "onset_of_direct_absorption_at_1_per_μm_eV": 5.89, "onset_above_band_gap_eV": 0.6, "onset_of_direct_absorption_at_10_per_μm_eV": 6.94, "direct_absorption_at_589_nm_per_μm": 0, "efficiency_of_an_ideal_solar_cell_0.5_μm_thick_by_direct_absorption_percent": 0.0}, "ground_state": {"method": "r²SCAN", "program": "dft", "energy_above_hull_meV_per_atom": 63, "magnetic_order": "none"}, "notes_on_the_results": {"notes": ["Every transition is moved up by 0.64 eV, which makes the least direct gap 5.31 eV, as in HSE06. The band gap in HSE06 is 5.29 eV, and without phonons nothing is absorbed between the two.", "The transition across r²SCAN's least direct gap, at Γ, is weak: its Kane energy 2|p|²/m is 0.74 eV, as a mean over polarisations. The first transition at that point whose mean Kane energy is 1 eV or more lies 1.17 eV higher.", "Direct absorption that is under 1 per μm, but can still matter in a thick piece, begins at the least direct gap of 5.31 eV.", "Some polarisation reaches 1 per μm at 5.36 eV, and at 6.56 eV all of them do, a spread of 1.20 eV. The first polarisation lies along c and the last along a, 79° apart.", "Up to 12 eV, the mean ε₂, smoothed by 0.1 eV, has peaks of 2.7 at 7.4 eV, 2.5 at 8.6 eV, 2.7 at 9.2 eV and 2.3 at 11.4 eV."]}, "run_times": {"this_property": ["HSE06 single point with band energies (14 atoms, 3×3×3 k-mesh, bands at 2 k-points): 19 s on 16 vCPUs (Intel Xeon).", "r²SCAN single point with independent-particle optics, 2 runs (14 atoms, 75 k-points): 35 s (1 k-point for the optics, 55 empty bands) and 3.7 min (75 empty bands, k·p interpolation between the k-points) on 4 vCPUs.", "Together these used 22 vCPU-minutes."]}}